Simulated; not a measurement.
{"formula": "LiNpSb2O8", "space_group": "Cmmm", "property": "Mössbauer parameters", "of": {"nucleus": "237Np"}, "method": {"name": "r²SCAN", "program": "dft", "known_error": "In our tests its isomer shifts missed 6 measured ones by 6 mm/s on average, of a range of 92."}, "notes": ["The parameters are for atoms at rest. They are calculated with harder PAW data than usual. Velocities are for the γ ray of 59.54 keV. They are calculated without the U, on the structure and in the magnetic order that r²SCAN+U gave. The coupling is eQVzz, for the ground level's tabulated quadrupole moment Q of +3886 mb (Stone, IAEA, INDC(NDS)-0833, 2021).", "The isomer shift is against NpAl₂, from the density at the nucleus by a straight line that is fitted to the measured shifts of 6 sites. So few sites, of which only one is in a metal, make the known error itself unsure. The one of Np(VI) was missed by 16 mm/s when it was left out of the fit. We haven't compared this nucleus's calculated couplings with measured ones.", "Spin–orbit coupling is left out, which can move the gradients at and beside Np and Sb. In our tests it moved some heavy elements' by next to nothing, and Bi's in Bi₂Se₃ by over half.", "The gradients are those of the magnetic state, whose order, uneven filling of the orbitals or slight distortion can give a site a gradient or an asymmetry that the structure's symmetry forbids.", "The remaining notes are on the crystal's structure and ground state.", "The ground state's moments on neptunium are the spins alone, without the orbital moments that spin–orbit coupling brings. The real moments on neptunium, and their order, may be quite different, or they may vanish.", "r²SCAN+U can choose the wrong magnetic order, or give one to a crystal that really has none."], "caution": "The crystal's structure or ground state is in some doubt; see the notes after the results.", "structure": {"cell": {"a": 6.787, "b": 7.252, "c": 6.127}, "sites": [["Li", "2a", 0, 0, 0], ["Np", "2d", 0, 0, 0.5], ["Sb", "4l", 0, 0.5, 0.2425], ["O", "4i", 0, 0.3191, 0], ["O", "4j", 0, 0.3221, 0.5], ["O", "8o", 0.2078, 0, 0.2552]], "relaxed_in": "r²SCAN+U (U = 1 eV on Np)", "starting_structure": "a calculated one from the Alexandria database"}, "values": {"sites": {"Np": {"isomer_shift_mm_per_s": -36, "quadrupole_coupling_mm_per_s": null}}}, "ground_state": {"method": "r²SCAN+U", "program": "dft", "energy_above_hull_meV_per_atom": 50, "magnetic_order": "antiferromagnetic"}, "notes_on_the_results": {"notes": ["At Np the calculation gives a quadrupole coupling eQVzz of +21.42 mm/s, from Vzz = +10.9 along b and η = 0.90, with Vzz in 10²¹ V/m².", "No quadrupole coupling is given as a value, since the f shell may be partly filled, and this calculation can't be relied on for which of its orbitals are filled.", "No hyperfine field is given, since at Np it usually comes mostly from the 5f electrons' orbital moment, which needs spin–orbit coupling.", "The remaining notes are on the crystal's structure and ground state.", "The electrons with a U may settle in several states, and this is the lowest that a search found in this cell."]}, "run_times": {"this_property": ["r²SCAN single point (24 atoms, 32 k-points, spin-polarised): 59 s on 4 vCPUs (Intel Xeon).", "r²SCAN single point (24 atoms, 135 k-points, spin-polarised): 28 s on 16 vCPUs (Intel Xeon).", "r²SCAN single point with electric field gradients (24 atoms, 135 k-points, spin-polarised, 800 eV cutoff): 68 s on 16 vCPUs (Intel Xeon).", "Together these used 30 vCPU-minutes."]}}